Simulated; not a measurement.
{"formula": "CsNdTa2O7", "space_group": "P4/mmm", "property": "Seebeck coefficient against doping and temperature", "of": {"carriers": "electrons"}, "method": {"name": "Boltzmann equation at a constant relaxation time, on r²SCAN's bands with spin–orbit coupling", "program": "VASP 6.6.1 and BoltzTraP2 26.3.1", "known_error": "In our only tests with gaps over 1 eV in r²SCAN, on three oxides and TiCoSb, whose gaps reach 2.2 eV, it fell short of all 14 measured coefficients, typically by a third."}, "notes": ["The bands are VASP's, with its own PAW files, since our DFT code can't give spin–orbit coupling with the PAW files that we made to hold 4f in the core. So their gap without the coupling can differ from the ground state's.", "BoltzTraP2 interpolated the bands from 173 k-points that symmetry leaves distinct, and misses further points near the edges by about 1 meV.", "Each mass is that of one parabolic band with as many electrons and the same conductivity or Seebeck coefficient.", "While one sign of carrier conducts, the coefficient depends on how the relaxation time changes with energy, and not on its length. The second set of values has scattering in proportion to the density of states, which in doped crystals missed measurements by more, nearly always falling short, and sometimes had the wrong sign.", "The highest power factor is sought among the dopings of 10¹⁷ to 10²¹ per cm³ that give the coefficient the carriers' own sign, and leave the Fermi level within 0.5 eV of the gap.", "Doping only moves the Fermi level in the static crystal's bands, which is crude at 10²¹ per cm³. Phonon drag and polarons are left out, and whether the crystal can be so doped or so heated isn't calculated.", "The remaining notes are on the crystal's structure and ground state.", "Nd is calculated as trivalent, with its 4f electrons held in the core, so their moment and levels are left out. Its PAW file is pslibrary's, regenerated with an added f projector that was set by agreement with VASP.", "The gap in r²SCAN is usually too narrow, but the 4f levels that are left out, above all Pr's and Tb's, can really lie inside a wide gap, and make the real one narrower still.", "The ground state's values with spin–orbit coupling are our DFT code's without it, plus the changes that VASP finds in r²SCAN, since our DFT code can't add it with our PAW files that hold 4f electrons in the core."], "caution": "Some of these results are doubtful; see the notes after them.", "values": {"net_doping_per_cm3": [1e+18, 1e+19, 1e+20, 1e+21], "seebeck_coefficient_microvolt_per_K": {"300 K": [-471, -272, -86, -20], "600 K": [-540, -342, -154, -40], "900 K": [-590, -392, -202, -59]}, "seebeck_coefficient_with_scattering_by_density_of_states_microvolt_per_K": {"300 K": [-464, -266, -75, -16], "600 K": [-516, -317, -118, -31], "900 K": [-551, -352, -156, -43]}, "seebeck_coefficient_by_axis_microvolt_per_K": {"a": {"300 K": [-471, -272, -86, -20], "600 K": [-540, -342, -154, -40], "900 K": [-590, -392, -202, -59]}, "c": {"300 K": [-377, -180, -37, -63], "600 K": [-466, -272, -119, -135], "900 K": [-556, -362, -204, -182]}}, "conductivity_over_relaxation_time_1e18_per_ohm_m_s": {"300 K": [0.054, 0.54, 5.3, 41], "600 K": [0.052, 0.52, 5.1, 41], "900 K": [0.05, 0.5, 4.9, 40]}, "conductivity_over_relaxation_time_by_axis_1e18_per_ohm_m_s": {"a": {"300 K": [0.082, 0.81, 7.9, 62], "600 K": [0.078, 0.78, 7.6, 62], "900 K": [0.075, 0.75, 7.3, 61]}, "c": {"300 K": [2.9e-07, 2.4e-06, 8.4e-06, 7e-05], "600 K": [1.4e-07, 1.3e-06, 8.3e-06, 9.3e-05], "900 K": [1e-07, 1e-06, 8.2e-06, 0.00013]}}, "fermi_level_above_the_conduction_band_bottom_eV": {"300 K": [-0.09, -0.03, 0.08, 0.43], "600 K": [-0.22, -0.1, 0.06, 0.43], "900 K": [-0.36, -0.18, 0.02, 0.43]}, "conductivity_mass_in_electron_masses": {"300 K": [0.52, 0.52, 0.54, 0.68], "600 K": [0.54, 0.54, 0.56, 0.69], "900 K": [0.56, 0.56, 0.58, 0.7]}, "seebeck_mass_in_electron_masses": {"300 K": [0.84, 0.82, 0.65, 0.67], "600 K": [0.72, 0.71, 0.68, 0.67], "900 K": [0.7, 0.7, 0.7, 0.67]}, "highest_power_factor_over_relaxation_time_1e10_W_per_m_K2_s": {"300 K": 5.2, "600 K": 12, "900 K": 22}, "doping_at_that_power_factor_per_cm3": {"300 K": 3e+19, "600 K": 1e+20, "900 K": 3e+20}, "seebeck_coefficient_at_that_power_factor_microvolt_per_K": {"300 K": -168, "600 K": -140, "900 K": -132}, "gap_of_these_bands_eV": 2.59}, "structure": {"cell": {"a": 3.882, "c": 11.376}, "sites": [["Cs", "1a", 0, 0, 0], ["Nd", "1b", 0, 0, 0.5], ["Ta", "2h", 0.5, 0.5, 0.3036], ["O", "1d", 0.5, 0.5, 0.5], ["O", "2h", 0.5, 0.5, 0.1467], ["O", "4i", 0, 0.5, 0.3417]], "relaxed_in": "r²SCAN", "starting_structure": "a calculated one from the Open Quantum Materials Database"}, "ground_state": {"method": "r²SCAN", "program": "our DFT code", "energy_above_hull_meV_per_atom": 32, "magnetic_order_without_4f_moments": "none"}, "notes_on_the_results": {"notes": ["The bands have a gap of 2.59 eV, against a gap of 2.62 eV without spin–orbit coupling. The 4f electrons of Nd are held in the core. That leaves out their moments, which would scatter the carriers, and their levels, which may lie in the gap and trap them.", "Within 0.3 eV of their bottom, the conduction bands have minima at Γ (one valley) and at Z (one valley, 0.20 eV higher). Valleys with a barrier of under 15 meV between them count as one.", "The values without an axis are for grains of all orientations side by side. It can conduct under 5% as well along c as it does at best, so the coefficient there is of little use."]}, "run_times": {"this_property": ["VASP, r²SCAN single point, 2 runs (11 atoms): 68 s (32 k-points, light settings) and 2.1 min (128 k-points) on 4 vCPUs (AMD EPYC).", "VASP, r²SCAN single point with band energies (11 atoms, 50 k-points, bands at 58 k-points): 4.1 min on 4 vCPUs (AMD EPYC).", "VASP, r²SCAN+SOC single point with band energies, 3 runs (11 atoms, 50 k-points): from 12 min (bands at 64 k-points) to 15 min (bands at 109 k-points) on 16 vCPUs (AMD EPYC), summing to 42 min.", "BoltzTraP2, band interpolation and Boltzmann transport (11 atoms, 9 bands, 173 irreducible k-points): 6 s on 4 vCPUs (AMD EPYC).", "BoltzTraP2, band interpolation and search for valleys (11 atoms, 9 bands, 173 irreducible k-points): 3 s on 4 vCPUs (AMD EPYC).", "Together these used 12 vCPU-hours."]}}